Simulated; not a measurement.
{"formula": "Co2RuInC", "space_group": "P4/mmm", "property": "magnetocrystalline anisotropy and orbital moments", "method": {"name": "r²SCAN with spin–orbit coupling, in the projected form, by second variation, summed by tetrahedra, without the spins' canting", "program": "dft", "known_error": "On 20 ferromagnetic metals in our tests, given their measured structures and orders, it had the measured easy direction for 16 and the anisotropy constant within a factor of two for 10, but another order can reverse its sign. r²SCAN has no unique form for spins that can tilt. On 60 random magnets with small cells, in the DFT code but with smearing, older PAW data and coarser k-meshes, the spin–orbit part in its multicollinear form, which we trust less, differed from the projected form's by a median of 21%, and had the other sign for 6."}, "notes": ["The anisotropy is for 0 K, and includes the dipolar energy. We haven't tested the orbital moments against measurements.", "The remaining notes are on the crystal's structure and ground state.", "r²SCAN puts the magnetic metals Cr, Fe and Co too low in energy beside many of their compounds, so one that has been made can seem unstable, most of all where that element is among its competing phases.", "r²SCAN can give a metal moments that are too large, or that the real one lacks, and can choose the wrong order."], "values": {"anisotropy_constant_MJ_per_m3": -1.89, "anisotropy_energy_meV_per_magnetic_atom": -0.36, "easy_plane_at_right_angles_to": "c", "direction_is_clear_of_the_k_point_error": true, "orbital_moments_μB": {"spins along c": {"Co": 0.02}, "spins along a": {"Co": 0.047}}}, "structure": {"cell": {"a": 3.876, "c": 4.029}, "sites": [["Co", "2e", 0, 0.5, 0.5], ["Ru", "1a", 0, 0, 0], ["In", "1c", 0.5, 0.5, 0], ["C", "1b", 0, 0, 0.5]], "relaxed_in": "r²SCAN", "starting_structure": "a calculated one from the Alexandria database"}, "ground_state": {"method": "r²SCAN", "program": "dft", "energy_above_hull_meV_per_atom": 128, "magnetic_order": "antiferromagnetic"}, "notes_on_the_results": {"notes": ["In the calculated order, spins are parallel out to 3.88 Å, and opposed in all of the Co–Co pairs at 4.03 Å and in all at 4.87 Å. The real crystal's pattern can be another.", "Spin–orbit coupling is added to the collinear state by second variation. In r²SCAN the spin moments within atomic spheres are Co ±1.27 μB.", "The spins lie in the plane at right angles to c. Along c they cost 0.357 meV per magnetic atom more, so K = −1.89 MJ/m³, to within about 0.02 from the k-points and how they are summed.", "In meV per magnetic atom, the energy along a less that along c is made of −0.321 from spin–orbit coupling in second variation with smearing, −0.009 from removing the smearing and −0.027 from the dipolar fields between the atoms (without a sample's shape). Half the change in each element's spin–orbit energy is Co −0.215, Ru −0.097, In −0.009, C +0.000. That splits what two elements cause together equally between them, and would add up to the first part if second order were exact.", "Orbital moments are means over a site's atoms, projected on orthogonalised (Löwdin) atomic orbitals, in second variation, and positive where parallel to the atom's spin.", "The dipolar part is summed over the spin density of the run without spin–orbit coupling. It leaves out each atom's field on itself, taking an atom to be all the points that lie nearest to it. With touching spheres as the atoms, it would be −0.025 meV per magnetic atom, in place of −0.027.", "In its projected form, r²SCAN sees the spin density only along the direction that is being tested, so a tilt of the spins away from that direction has no exchange field. Symmetry lets the spins cant when they lie along some of these directions. The projected form leaves out the energy of that canting, which can exceed the whole anisotropy, and reverse its sign.", "The finest k-mesh has 3,456 points. The directions' energies are summed on it by tetrahedra, which have no smearing but converge more slowly with the k-mesh. The density, the spin and orbital moments and the elements' shares have a Gaussian smearing of 0.1 eV. The PAW data and the cutoff, of 561 eV, are the defaults of the DFT code."]}, "run_times": {"this_property": ["r²SCAN single point (10 atoms, 432 k-points, spin-polarised): 75 s on 4 vCPUs (Intel Xeon).", "NumPy and SciPy, dipolar sum over the spin density: 13 s on 4 vCPUs (Intel Xeon).", "r²SCAN single point with force-theorem magnetic anisotropy, continued from the converged state (10 atoms, 432 k-points, 3,456-point k-mesh for the non-self-consistent bands, spin-polarised): 10 min on 4 vCPUs (Intel Xeon).", "Together these used 46 vCPU-minutes."]}}